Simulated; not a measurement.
{"formula": "La3P2Se", "space_group": "Immm", "property": "orbital make-up of the electronic states", "method": {"name": "r²SCAN+rVV10, with Löwdin's projections of the states", "program": "our DFT code", "known_error": "In our tests on 61 crystals, our DFT code and VASP agreed within 0.05 eV on a centre and 1 point on a share nine times in ten, but another choice of orbitals often changes a share by 10 to 60% of itself, and typically moves a centre by 0.1 eV, or by 0.3 for an early metal's d and 0.7 for a metal's p."}, "notes": ["Our DFT code projects the states on free atoms' orbitals, made orthogonal by Löwdin's method, and our own script averages over energy, so counts and shares are approximate.", "A shell's centre is the mean energy of the middle 80% of its filled states, over all its element's atoms, and its marks are the means around their 10% and 90% points. Its count includes its share of the bonds, so a formally empty shell has one too.", "Energies are from the Fermi level, and states are counted down to −12 eV, or −17 for La 5d, P 3p and Se 4p. A shell may have gaps between its marks, so its centre is a mean and needn't be a level. Weight in a distant band can pull a mark far out, and the centre too.", "Densities of states are of both spins, and are converged to about 5%, except beside narrow peaks and in dips. Those at the Fermi level are averaged over about 0.1 eV, so beside a steep edge they take in its tail.", "The rest of the states lies in shells that aren't named, such as most elements' outer s, or in no orbital, as between the atoms. Most metals' empty p shells aren't projected on, so their neighbours' counts and shares take in part of that weight.", "The d shell of La is wide enough to take in part of the neighbours' states, so its weight in the filled states and at the Fermi level can be too high.", "The f shell of La is empty in the free atom, so its count is mixed in from other states, and its weight in the filled states and at the Fermi level depends much on the projection.", "These states are calculated without spin–orbit coupling, which would split Se 4p."], "values": {"filled_shells": {"La 5d": {"electrons_per_atom": 2.0, "centre_eV": null, "lower_mark_eV": null, "upper_mark_eV": -0.8}, "La 4f": {"electrons_per_atom": 0.2, "centre_eV": -2.32, "lower_mark_eV": -5.1, "upper_mark_eV": -0.6}, "P 3p": {"electrons_per_atom": 3.8, "centre_eV": -2.47, "lower_mark_eV": -3.3, "upper_mark_eV": -1.9}, "Se 4p": {"electrons_per_atom": 4.5, "centre_eV": -4.05, "lower_mark_eV": -4.6, "upper_mark_eV": -3.0}}, "states_at_the_fermi_level_per_eV_per_atom": 0.3, "mean_states_per_eV_per_atom_in_ranges_from_the_fermi_level": {"−1.5 to 0 eV": 0.11, "−0.3 to 0 eV": 0.26, "0 to 0.3 eV": 0.35, "0 to 1.5 eV": 0.63}, "shares_at_the_fermi_level_percent": {"La 5d": 75, "La 4f": 11, "P 3p": 8, "Se 4p": 3, "the rest": 4}, "states_at_the_fermi_level_per_eV_per_atom_of_its_element": {"La 5d": 0.45, "La 4f": 0.067, "P 3p": 0.068, "Se 4p": 0.045}}, "structure": {"cell": {"a": 4.272, "b": 6.054, "c": 12.872}, "sites": [["La", "2a", 0, 0, 0], ["La", "4i", 0, 0, 0.3254], ["P", "4j", 0.5, 0, 0.1651], ["Se", "2d", 0.5, 0, 0.5]], "relaxed_in": "r²SCAN+rVV10", "starting_structure": "a calculated one from the Open Quantum Materials Database"}, "ground_state": {"method": "r²SCAN+rVV10", "program": "our DFT code", "energy_above_hull_meV_per_atom": 0, "magnetic_order": "none"}, "notes_on_the_results": {"notes": ["Part of La 5d lies far down, among the s bands, which pull its lower mark down to −8.5 eV, and can pull its centre too, which comes out at −3.14 eV, so neither is given as a value.", "Within 1.5 eV of the Fermi level the density of states, per eV and atom and averaged over about 0.1 eV, is highest (1.06) at the upper end of that range. Unaveraged, it is under 0.002, as in a gap or a very light band, from about −1.49 to −1.09 eV."]}, "run_times": {"this_property": ["Our DFT code, r²SCAN+rVV10 single point with density of states (6 atoms, 9×9×9 k-mesh, 16×16×16 k-mesh for the density of states): 32 s on 16 vCPUs (AMD EPYC)."]}}